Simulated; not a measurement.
{"formula": "Ca3GaSn12", "space_group": "P4/mmm", "property": "plasma frequency and Fermi velocity", "method": {"name": "r²SCAN", "program": "The DFT code and BoltzTraP2 26.3.1", "known_error": "In our tests on 28 metals, its plasma frequencies missed the measured ones by 13% in the median and were mostly too high, most of all in the magnets Fe and FeSn, at 1.7 and 2.6 times the measured."}, "notes": ["BoltzTraP2 interpolated the bands from 6090 irreducible k-points. The sums over the Fermi surface are at 300 K, without spin–orbit coupling. The plasma frequency is Drude's, unscreened. All electrons are taken to have one mean free path λ, which isn't calculated. Correlations that make electrons heavier are left out.", "The remaining notes are on the crystal's structure and ground state.", "r²SCAN puts grey tin, the reference for Sn, about 0.1 eV per atom too far below white tin, the metal (against the real difference in Mehl et al., arXiv:2010.07168). So a metal's formation energy can be about 0.1 eV too high for each Sn atom, as our fit to measured intermetallics also finds, with a wide scatter. That changes its energy above the hull only where elemental Sn is a competing phase."], "structure": {"cell": {"a": 4.711, "c": 18.992}, "sites": [["Ca", "1a", 0, 0, 0], ["Ca", "2g", 0, 0, 0.2493], ["Ga", "1b", 0, 0, 0.5], ["Sn", "1c", 0.5, 0.5, 0], ["Sn", "1d", 0.5, 0.5, 0.5], ["Sn", "2h", 0.5, 0.5, 0.2534], ["Sn", "4i", 0, 0.5, 0.1253], ["Sn", "4i", 0, 0.5, 0.3794]], "relaxed_in": "r²SCAN", "starting_structure": "a calculated one from the Alexandria database"}, "values": {"plasma_frequency_eV": 4.8, "rms_fermi_velocity_1e5_m_per_s": 7.68, "resistivity_times_mean_free_path_1e-16_ohm_m2": 18.3, "lowest_plasma_frequency_eV": 4.52, "highest_plasma_frequency_eV": 4.93, "resistivity_times_mean_free_path_along_best_axis_1e-16_ohm_m2": 16.7, "resistivity_times_mean_free_path_along_worst_axis_1e-16_ohm_m2": 22.5}, "ground_state": {"method": "r²SCAN", "program": "dft", "energy_above_hull_meV_per_atom": 120, "magnetic_order": "none"}, "notes_on_the_results": {"notes": ["The plasma frequency is 4.93 eV in the ab plane and 4.52 along c, with a root mean square of 4.80. On their own k-mesh, these sums have 0.39 states per eV and atom at the Fermi level.", "The resistivity times λ is 16.7 × 10⁻¹⁶ Ω m² in the ab plane and 22.5 along c, with a harmonic mean of 18.3."]}, "run_times": {"this_property": ["r²SCAN single point with band energies, 17 runs (16 atoms, 144 k-points): from 23 s (bands at 360 k-points) to 4.2 min (bands at 1,523 k-points) on 16 vCPUs, summing to 26 min.", "BoltzTraP2, band interpolation and Boltzmann transport, 6 runs (16 atoms): from 3 s (8 bands, 30 irreducible k-points) to 43 s (9 bands, 2,310 irreducible k-points) on 4 vCPUs (Intel Xeon), summing to 75 s.", "BoltzTraP2, band interpolation and Boltzmann transport (16 atoms, 9 bands, 6,090 irreducible k-points): 3.2 min on 32 vCPUs (AMD EPYC).", "Together these used 8.8 vCPU-hours."]}}